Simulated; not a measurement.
{"formula": "ScHf2TiP4", "space_group": "P2/m", "property": "plasma frequency and Fermi velocity", "method": {"name": "r²SCAN", "program": "The DFT code and BoltzTraP2 26.3.1", "known_error": "In our tests on 28 metals, its plasma frequencies missed the measured ones by 13% in the median and were mostly too high, most of all in the magnets Fe and FeSn, at 1.7 and 2.6 times the measured."}, "notes": ["BoltzTraP2 interpolated the bands from 4124 irreducible k-points. The sums over the Fermi surface are at 300 K, without spin–orbit coupling. The plasma frequency is Drude's, unscreened. All electrons are taken to have one mean free path λ, which isn't calculated. Correlations that make electrons heavier are left out.", "These are the figures of the magnetic order that is given, and can change much with that order."], "caution": "The crystal's structure or ground state is in some doubt; see the notes after the results.", "structure": {"cell": {"a": 6.35, "b": 3.674, "c": 6.363, "beta": 109.39}, "sites": [["Sc", "1a", 0, 0, 0], ["Hf", "1e", 0.5, 0.5, 0], ["Hf", "1g", 0.5, 0, 0.5], ["Ti", "1f", 0, 0.5, 0.5], ["P", "2m", 0.2441, 0, 0.7435], ["P", "2n", 0.2476, 0.5, 0.2539]], "relaxed_in": "r²SCAN", "starting_structure": "a calculated one from the Alexandria database"}, "values": {"plasma_frequency_eV": 3.52, "rms_fermi_velocity_1e5_m_per_s": 4.89, "resistivity_times_mean_free_path_1e-16_ohm_m2": 21.4, "lowest_plasma_frequency_eV": 2.66, "highest_plasma_frequency_eV": 3.99, "resistivity_times_mean_free_path_along_best_axis_1e-16_ohm_m2": 17.0, "resistivity_times_mean_free_path_along_worst_axis_1e-16_ohm_m2": 33.1}, "ground_state": {"method": "r²SCAN", "program": "dft", "energy_above_hull_meV_per_atom": 61, "magnetic_order": "antiferromagnetic"}, "notes_on_the_results": {"notes": ["The plasma frequency is 3.99 eV at 4° from [101], 3.76 along b and 2.66 at 4° from [10−1], with a root mean square of 3.52. On their own k-mesh, these sums have 0.35 states per eV and atom at the Fermi level.", "The resistivity times λ is 17.0 × 10⁻¹⁶ Ω m² at 5° from [101], 19.4 along b and 33.1 at 5° from [10−1], with a harmonic mean of 21.4.", "The remaining notes are on the crystal's structure and ground state.", "Only some starts reach its moments, and DFT often gives such a metal moments that the real one lacks, so this one's may not be real."]}, "run_times": {"this_property": ["r²SCAN single point with band energies, 17 runs (16 atoms, 300 k-points, spin-polarised): from 46 s (bands at 93 k-points) to 2.3 min (bands at 320 k-points) on 16 vCPUs (AMD EPYC), summing to 27 min.", "BoltzTraP2, band interpolation and Boltzmann transport, 4 runs (16 atoms): from 4 s (20 bands, 220 irreducible k-points) to 15 s (20 bands, 1,519 irreducible k-points) on 4 vCPUs (AMD EPYC), summing to 32 s.", "BoltzTraP2, band interpolation and Boltzmann transport (16 atoms, 20 bands, 4,124 irreducible k-points): 1.9 min on 32 vCPUs (AMD EPYC).", "Together these used 8.4 vCPU-hours."]}}